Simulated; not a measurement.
{"formula": "TiS2", "space_group": "R-3m", "property": "spin–orbit splittings at the band edges", "method": {"name": "r²SCAN with spin–orbit coupling", "program": "dft", "known_error": "In our tests on 11 semiconductors with no atom heavier than tellurium, r²SCAN's split-off energies were typically 5% under the measured ones (in Carrier and Wei, arXiv:cond-mat/0403409), while its gaps are usually too narrow, and its spin splittings have had only one test against measurement (Sakano et al., arXiv:1205.3005)."}, "notes": ["The bands, and so the gap, were made self-consistent with spin–orbit coupling, with no atom moved.", "The crystal has an inversion, which with time reversal keeps every level twofold, so no band's spins are split.", "Coordinates of k are in the reciprocal axes of the conventional cell."], "caution": "The crystal's structure or ground state is in some doubt; see the notes after the results.", "values": {"r²SCAN_gap_without_the_coupling_eV": 0.17, "r²SCAN_gap_with_the_coupling_eV": 0.13, "valence_top_at": "zone-boundary point k = (0, 0, 1.5)", "conduction_bottom_at": "zone-boundary point k = (0, 0.5, 1)", "valence_spin_splitting_meV": 0, "valence_spin_splitting_coefficient_α_eV_Å": 0, "conduction_spin_splitting_meV": 0, "conduction_spin_splitting_coefficient_α_eV_Å": 0}, "measured": ["Measured on TiS2 (CdI2 type, P-3m1): band gap 0.3 eV (single crystal).", "Measured on TiS2 (P-3m1): band gap 0.2 eV (approximate, degenerate semiconductor).", "Measured on TiS2 (P-3m1): band gap 0.3 eV (give or take 0.1, an indirect gap, at an unstated temperature, by angle-resolved photoemission, on a nearly stoichiometric sample)."], "structure": {"cell": {"a": 3.41, "c": 18.91}, "sites": [["Ti", "3a", 0, 0, 0], ["S", "6c", 0, 0, 0.4076]], "relaxed_in": "r²SCAN+rVV10", "starting_structure": "a calculated one from the Materials Project"}, "ground_state": {"method": "r²SCAN+rVV10", "program": "dft", "energy_above_hull_meV_per_atom": 27, "magnetic_order": "none"}, "notes_on_the_results": {"notes": ["Without the coupling, neither edge is a threefold level that lies clear of the other bands, so no split-off energy is given.", "The remaining notes are on the crystal's structure and ground state.", "The crystal's relaxation moved far from the starting structure.", "The crystal lies 27 meV per atom above another structure of this formula, one from the Materials Project in space group P-3m1.", "In r²SCAN+rVV10, a gap as narrow as this crystal's is often half the real one, or less."]}, "run_times": {"this_property": ["r²SCAN single point, 2 runs (3 atoms): 2 s (196 k-points) and 5 s (722 k-points) on 4 vCPUs (Intel Xeon).", "r²SCAN single point with band energies, 2 runs (3 atoms, 432 k-points): 3 s (bands at 8 k-points) and 8 s (bands at 214 k-points) on 4 vCPUs (Intel Xeon).", "r²SCAN+SOC single point with band energies (3 atoms, 256 k-points, with a search for the band edges): 23 s on 4 vCPUs (Intel Xeon).", "Together these used 2.7 vCPU-minutes."]}}